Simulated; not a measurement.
{"formula": "C8H8Br2CoN2S2", "space_group": "C2/c", "property": "surface energy and band edges", "of": {"face": "(1 1 -1)", "termination": "H, with H at 0.25 Å and C at 0.41 Å beneath it as cut"}, "method": {"name": "r²SCAN+rVV10 on a slab, with HSE06 for the band edges that are marked so", "program": "dft", "known_error": "Magnets with a gap are untested, and on ten faces of other crystals ionisation energies were on average 0.8 eV too low in r²SCAN and 0.4 eV off in HSE06, and up to 1.7 and 1.1 too low."}, "notes": ["The slab was started in the crystal's magnetic order, and no other was tried at the face.", "Layers, chains or molecules can stay where the learned potential left them, with forces under the limit, so the outer atoms' moves are unsure.", "The moments are sizes, for each element's outermost atoms, however deep those lie. Each is within a sphere whose radius is about 0.4 of its atom's shortest bond, so a change in that bond at the face changes the value by that alone.", "The cut breaks no bond between nearest neighbours.", "The slab's atoms weren't shaken in DFT, so any distortion that orders the orbitals at the face may have been missed. In our tests with a U on six faces whose ions have a choice of orbitals, shaking lowered two surface energies, by 12 and 23%.", "The slab is bare and stoichiometric. A learned potential (PET-OMat) chose its cut and starting positions, from which r²SCAN+rVV10 relaxed it, with its middle held. A reconstruction may have been missed.", "The remaining notes are on the crystal's structure and ground state.", "Without a U, the gap in r²SCAN+rVV10 of a compound with moments on an open d shell can be several times too narrow.", "r²SCAN+rVV10 can choose the wrong magnetic order, or give one to a crystal that really has none."], "structure": {"cell": {"a": 10.464, "b": 15.94, "c": 7.299, "beta": 103.33}, "sites": [["N", "8f", 0.2496, 0.1562, 0.1246], ["H", "4e", 0, 0.3346, 0.25], ["H", "4e", 0, 0.645, 0.25], ["H", "8f", 0.1619, 0.1854, 0.0756], ["H", "8f", 0.1983, 0.4115, 0.4121], ["H", "8f", 0.1872, 0.3159, 0.7649], ["Co", "4e", 0, 0.8788, 0.25], ["C", "4e", 0, 0.4025, 0.25], ["C", "4e", 0, 0.577, 0.25], ["C", "8f", 0.1112, 0.4457, 0.3421], ["C", "8f", 0.1131, 0.4665, 0.8398], ["C", "8f", 0.2346, 0.4215, 0.9284], ["S", "8f", 0.1505, 0.0285, 0.9055], ["Br", "8f", 0.081, 0.2102, 0.5401]], "relaxed_in": "r²SCAN+rVV10", "starting_structure": "a measured one from the Crystallography Open Database", "slab": {"atoms": 138, "thickness_A": 18.2, "surface_cell": {"a": 9.53, "b": 11.29, "gamma": 64.7}}}, "values": {"surface_energy_J_per_m2": 0.12, "ionisation_energy_eV": 5.85, "electron_affinity_eV": 4.35, "ionisation_energy_hse06_eV": 6.71, "electron_affinity_hse06_eV": 3.77, "gap_at_face_eV": 1.5, "tensile_surface_stress_averaged_over_directions_N_per_m": 0.0, "outer_atoms_move_out_from_slab_middle_A": {"H": 0.28}, "moment_within_spheres_of_topmost_atoms_μB": {"Co": 2.37}, "their_moment_within_spheres_in_the_crystal_μB": {"Co": 2.37}}, "ground_state": {"method": "r²SCAN+rVV10", "program": "dft", "energy_above_hull_meV_per_atom": 226, "magnetic_order": "antiferromagnetic"}, "run_times": {"this_property": ["The learned potential PET-OMat, first guess at the structure, which DFT may not use (46 atoms): 19 s on 4 vCPUs (AMD EPYC).", "The learned potential PET-OMat, screening and relaxations of candidate slabs, 5 runs: from 9 s (at most 96 atoms) to 27 min (at most 200 atoms, 10 faces) on 16 vCPUs (AMD EPYC), summing to 50 min.", "r²SCAN+rVV10 relaxation in a fixed cell, 6 runs (spin-polarised, cell with vacuum): from 74 s (92 atoms, 6 k-points, 7 steps) to 6.0 min (276 atoms, 4 k-points, 5 steps) on 16 vCPUs (AMD EPYC), summing to 18 min.", "r²SCAN+rVV10 single point, 12 runs (spin-polarised): from 29 s (46 atoms, 32 k-points) to 4.8 min (276 atoms, 4 k-points, cell with vacuum) on 16 vCPUs, summing to 15 min.", "r²SCAN+rVV10 single point with band energies, 4 runs (spin-polarised): from 15 s (46 atoms, 12 k-points, bands at 1 k-point) to 12 min (276 atoms, 4 k-points, bands at 12 k-points, cell with vacuum) on 16 vCPUs (AMD EPYC), summing to 16 min.", "HSE06 single point with band energies (46 atoms, 12 k-points, bands at 3 k-points, spin-polarised): 2.0 min on 16 vCPUs (AMD EPYC).", "HSE06 single point, 3 runs (spin-polarised, cell with vacuum): from 4.0 min (92 atoms, 4 k-points) to 11 min (184 atoms, 2 k-points) on 16 vCPUs (AMD EPYC), summing to 19 min.", "Together these used 32 vCPU-hours.", "These runs were for 3 cuts of its faces together."]}}